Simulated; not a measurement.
{"formula": "LaZn2Ge2", "space_group": "I4/mmm", "property": "electric field gradients and quadrupole couplings", "method": {"name": "r²SCAN", "program": "dft", "known_error": "In our tests on 74 crystals, 83 quadrupole couplings of various elements lay typically 10% from the measured ones, and within 25% four times in five, though small ones can be far off."}, "notes": ["The gradients are for atoms at rest. Vzz is the tensor's principal value of largest size. A coupling is the size of eQVzz/h, for the isotope's tabulated quadrupole moment Q (Stone, IAEA, INDC(NDS)-0833, 2021)."], "caution": "Some of these results are doubtful; see the notes after them.", "values": {"sites": {"La": {"Vzz_1e21_V_per_m2": 0.05, "asymmetry": 0.0, "Vzz_axis": "along c", "isotope": "139La", "quadrupole_coupling_size_MHz": 0.249, "highest_NQR_line_MHz": 0.053}, "Zn": {"Vzz_1e21_V_per_m2": -2.49, "asymmetry": 0.0, "isotope": "67Zn", "quadrupole_coupling_size_MHz": 7.33, "highest_NQR_line_MHz": 2.2}, "Ge": {"Vzz_1e21_V_per_m2": -11.9, "asymmetry": 0.0, "isotope": "73Ge", "quadrupole_coupling_size_MHz": 56.2, "highest_NQR_line_MHz": 9.37}}}, "structure": {"cell": {"a": 4.478, "c": 9.974}, "sites": [["La", "2a", 0, 0, 0], ["Zn", "4e", 0, 0, 0.3788], ["Ge", "4d", 0, 0.5, 0.25]], "relaxed_in": "r²SCAN", "starting_structure": "a calculated one from the Alexandria database"}, "ground_state": {"method": "r²SCAN", "program": "dft", "energy_above_hull_meV_per_atom": 56, "magnetic_order": "none"}, "notes_on_the_results": {"notes": ["At La, a coarser mesh of k-points changes the gradient by 37%.", "At Zn and Ge, a coarser mesh of k-points may change the gradient by up to a quarter, or by 0.04 × 10²¹ V/m² where it is small.", "The remaining notes are on the crystal's structure and ground state.", "Another structure of this formula, one from Alexandria in space group I4/mmm too but with its atoms arranged differently, lies 34 meV per atom below the crystal."]}, "run_times": {"this_property": ["r²SCAN single point with electric field gradients, 2 runs (5 atoms): 26 s (2,025 k-points) and 52 s (3,888 k-points) on 4 vCPUs (Intel Xeon)."]}}